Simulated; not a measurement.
{"formula": "SrMnBi2", "space_group": "I4/mmm", "property": "magnetocrystalline anisotropy and orbital moments", "method": {"name": "r²SCAN with spin–orbit coupling, in the projected form, by second variation, summed by tetrahedra", "program": "dft", "known_error": "On 20 ferromagnetic metals in our tests, given their measured structures and orders, it had the measured easy direction for 16 and the anisotropy constant within a factor of two for 10, but another order can reverse its sign. r²SCAN has no unique form for spins that can tilt. On 60 random magnets with small cells, in the DFT code but with smearing, older PAW data and coarser k-meshes, the spin–orbit part in its multicollinear form, which we trust less, differed from the projected form's by a median of 21%, and had the other sign for 6. In the projected form, second variation came within 10% of self-consistent runs for 56 of the 58 of those that had both."}, "notes": ["In the calculated order, spins are opposed in all of the Mn–Mn pairs at 3.21 Å and in none at 4.54 Å. The real crystal's pattern can be another.", "With so heavy an element, second variation can be a third off a self-consistent result.", "The anisotropy is for 0 K, and includes the dipolar energy. We haven't tested the orbital moments against measurements.", "The remaining notes are on the crystal's structure and ground state.", "A real form can lie above another if it is made at high pressure or temperature. DFT can also misrank two forms, as r²SCAN puts rutile above anatase, and hcp Co above bcc.", "r²SCAN+rVV10 can give a metal moments that are too large, or that the real one lacks, and can choose the wrong order."], "caution": "The crystal's structure or ground state is in some doubt; see the notes after the results.", "values": {"anisotropy_constant_MJ_per_m3": 1.21, "anisotropy_energy_meV_per_magnetic_atom": 0.91, "easy_axis": "c", "direction_is_clear_of_the_k_point_error": true, "orbital_moments_μB": {"spins along c": {"Mn": 0.078}, "spins along [110]": {"Mn": 0.067}}}, "structure": {"cell": {"a": 4.54, "c": 23.213}, "sites": [["Sr", "4e", 0, 0, 0.1147], ["Mn", "4d", 0, 0.5, 0.25], ["Bi", "4c", 0, 0.5, 0], ["Bi", "4e", 0, 0, 0.3243]], "relaxed_in": "r²SCAN+rVV10", "starting_structure": "a measured one from the Crystallography Open Database"}, "measured": ["The measured direction of the moments is along c, at 10 K, by neutron diffraction, on a single crystal (Guo et al., arXiv:1311.0308, 2013).", "A measured direction is that of the real order, which may not be the calculated one, and can change with temperature."], "ground_state": {"method": "r²SCAN+rVV10", "program": "dft", "energy_above_hull_meV_per_atom": 12, "magnetic_order": "antiferromagnetic"}, "notes_on_the_results": {"notes": ["Spin–orbit coupling is added to the collinear state by second variation. In r²SCAN the spin moments within atomic spheres are Mn ±4.27 μB.", "The easy axis is c. Spins at right angles to it, along [110], cost 0.91 meV per magnetic atom more, so K = 1.21 MJ/m³, to within about 0.18 from the k-points and how they are summed.", "In meV per magnetic atom, the energy along [110] less that along c is made of +1.12 from spin–orbit coupling in second variation with smearing, −0.27 from removing the smearing and +0.06 from the dipolar fields between the atoms (without a sample's shape). Half the change in each element's spin–orbit energy is Sr −0.01, Mn +0.16, Bi +0.61. That splits what two elements cause together equally between them, and would add up to the first part if second order were exact.", "Orbital moments are means over a site's atoms, projected on orthogonalised (Löwdin) atomic orbitals, in second variation, and positive where parallel to the atom's spin.", "The dipolar part is summed over the spin density of the run without spin–orbit coupling. It leaves out each atom's field on itself, taking an atom to be all the points that lie nearest to it.", "In its projected form, r²SCAN sees the spin density only along the direction that is being tested, so a tilt of the spins away from that direction has no exchange field.", "The finest k-mesh has 6,561 points. The directions' energies are summed on it by tetrahedra, which have no smearing but converge more slowly with the k-mesh. The density, the spin and orbital moments and the elements' shares have a Gaussian smearing of 0.1 eV. The PAW data and the cutoff, of 528 eV, are the defaults of the DFT code.", "The remaining notes are on the crystal's structure and ground state.", "The crystal lies 12 meV per atom above another structure of this formula, one from the Materials Project in space group I4/mmm too but with its atoms arranged differently."]}, "run_times": {"this_property": ["r²SCAN single point (8 atoms, 243 k-points, spin-polarised): 46 s on 4 vCPUs (Intel Xeon).", "NumPy and SciPy, dipolar sum over the spin density: 8 s on 4 vCPUs (Intel Xeon).", "r²SCAN single point with force-theorem magnetic anisotropy, continued from the converged state, 2 runs (8 atoms, 243 k-points, spin-polarised): 9.9 min (1,944-point k-mesh for the non-self-consistent bands) and 18 min (6,561-point k-mesh for the non-self-consistent bands) on 4 vCPUs (Intel Xeon).", "Together these used 2.0 vCPU-hours."]}}